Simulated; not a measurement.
{"formula": "ScN", "space_group": "Fm-3m", "property": "relaxed structure and ground state", "method": {"name": "PBE", "program": "dft", "in_general": "The crystal is relaxed with density functional theory in a plane-wave PAW code, using PBE, a GGA functional, with spin. DFT starts from a learned potential's guess (PET-MAD or PET-OMat) where that lies near the starting structure, and from the starting structure too where the guess goes far. A few collinear magnetic orders are tried wherever a moment survives, and the relaxation keeps the starting symmetry unless such an order lowers it. All this is at 0 K, for perfectly ordered crystals, without zero-point energy, spin–orbit coupling, a Hubbard U or long-range dispersion forces."}, "structure": {"cell": {"a": 4.511}, "sites": [["Sc", "4a", 0, 0, 0], ["N", "4b", 0.5, 0.5, 0.5]], "relaxed_in": "PBE", "starting_structure": "a measured one from the Crystallography Open Database", "before_relaxation": {"space_group": "Fm-3m", "cell": {"a": 4.5}, "sites": [["Sc", "4a", 0, 0, 0], ["N", "4b", 0.5, 0.5, 0.5]]}}, "values": {"volume_Å3_per_atom": 11.48, "density_g_per_cm3": 4.27, "formation_energy_eV_per_atom": -1.902, "band_gap_eV": 0.0, "magnetic_order": "none"}, "measured": ["Measured at an unlisted temperature: a = 4.500 Å (Schuster and Bauer, Journal of the Less-Common Metals 109, 345, 1985; COD 1539297). The relaxed volume is 0.7% larger."], "notes_on_the_results": {"notes": ["Relaxed ScN: space group Fm-3m, 2 atoms in the primitive cell, 11.48 Å³ per atom, 4.27 g/cm³", "Neighbours: Sc has 6 N at 2.26 Å and 12 Sc at 3.19 Å [ScN₆ octahedron]. N has 6 Sc at 2.26 Å.", "Formation energy: −1.902 eV per atom, from hcp Sc (space group P6_3/mmc) and N₂ molecules.", "Magnetism: no moments. No lower state came from starting with parallel spins.", "Band gap (PBE): none, or under 0.05 eV, as the valence and conduction bands touch or nearly do. The density of states at the Fermi level, averaged over about 0.1 eV, is under 0.02 per eV per atom."]}, "run_times": {"this_calculation": ["PBE single point, 4 runs (2 atoms): from 2 s (7×7×7 k-mesh, spin-polarised) to 3 s (13×13×13 k-mesh, spin-polarised, light settings) on 4 vCPUs (AMD EPYC), summing to 9 s.", "PBE relaxation, 2 runs (2 atoms): 3 s (16×16×16 k-mesh, 5 steps) and 3 s (21×21×21 k-mesh, 2 steps) on 4 vCPUs (AMD EPYC).", "PBE single point with band energies, 3 runs (2 atoms, 12×12×12 k-mesh): from 2 s (bands at 5 k-points) to 3 s (bands at 897 k-points) on 4 vCPUs (AMD EPYC), summing to 8 s.", "Together these used 92 vCPU-seconds."]}}